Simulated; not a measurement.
{"reaction": "Co(MeCp)(C2H4)2 → Co(C2H4)2 + MeCp", "what": "Loss of MeCp from bis(ethylene)(methylcyclopentadienyl)cobalt as a radical, in the gas", "ligands": {"MeCp": "methylcyclopentadienyl", "C2H4": "ethylene"}, "about": "Each species is calculated as one uncharged molecule in vacuum, in its lowest form found, whatever its form in a real solid, liquid or vapour. Molecules are chosen to fill series, and some have never been made.", "series": ["Loss of MeCp from M(MeCp)(C2H4)2 as a radical, in the gas", "Loss of X from Co(C2H4)2X as a radical, in the gas"], "method": {"program": "The DFT code, in Gaussian basis sets, with all electrons and scalar relativity (X2C).", "structures": "Shapes, conformers and spins were searched with the learned potential OrbMol-v2. The lowest few of each spin were then relaxed in PBE0-D3(BJ), which also gave the harmonic vibrations. That used x2c-TZVPPall on C and H, and the energies' basis on other atoms.", "energies": "Single points on those structures, each with a search for lower electronic states, in x2c-TZVPPall (quadruple zeta from K on) with added diffuse functions, and with no counterpoise correction. Open shells are unrestricted, and so is a singlet where that lowers it. Each species has the spin that is lowest in ωB97M-V, which is the main method. ωB97M(2) is a double hybrid. Its second-order term can fail badly for a partly filled d shell, above all in the first row.", "CCSD(T)": "On restricted Hartree–Fock orbitals, in x2c-TZVPPall, plus MP2's change on going to x2c-QZVPPall with added diffuse functions. Hf to Hg instead have cc-pwCVTZ-PP and cc-pwCVQZ-PP, with core potentials. The valence is correlated, with any shells just under it, and the rest is frozen. It isn't extrapolated to a complete basis.", "thermal_terms": "An ideal gas at 1 bar, of rigid rotors with PBE0-D3(BJ)'s unscaled harmonic vibrations. The entropy of modes under about 100 cm⁻¹ is damped by Grimme's formula. Only one conformer counts, so entropies and free energies of floppy molecules are rough. All the methods share these terms, and the spin–orbit shift.", "charges_and_bond_orders": "Intrinsic charges and spin populations come from the DFT code's own form of intrinsic atomic orbitals, and bond orders are Wiberg–Mayer indices in similar orbitals.", "spin_orbit_coupling": "Only degenerate radicals' first-order lowering is counted, from their PBE0 orbitals, or for a free atom from the DFT code's built-in PBE atom."}, "check_against_measurements": "This reaction counts as unchecked, as the check had too few cases like it. On 30 measured transition metals' bond enthalpies (nearly all to F, Cl or methyl, and none of them to Zr or Hf), ωB97M-V is off by a mean of 18 kJ/mol (4.8%), and passes the marks that were set beforehand.", "check_of_the_search": "Of 139 random reactions that were searched again, with 2.5 times the effort and other random starts, 0 of 263 species and 2 of 32 saddles came out over 4 kJ/mol lower. The largest fall in a barrier was 41 kJ/mol (13%). The reaction enthalpies moved by a mean of 0.1 kJ/mol (0.04%). That leaves out 1 whose repeat hadn't ended.", "doubts": ["Some of these results are doubtful; see the notes after them."], "products_less_reactants": {"enthalpy_at_298_K_kJ_per_mol": {"ωB97M-V": 267.6, "PBE0-D3(BJ)": 258.2, "r²SCAN-D4": 287.3, "ωB97M(2)": 409.8, "CCSD(T)": 345.0}, "agreement": "The 5 values agree on its sign. They span 152 kJ/mol, or 57% of ωB97M-V's.", "its_parts_kJ_per_mol": {"ωB97M-V electronic energy": 288.6, "spin–orbit shift": 0.0, "PBE0-D3(BJ) zero-point energy": -27.0, "heating to 298 K": 6.0}, "PBE0-D3(BJ)_entropy_at_298_K_J_per_mol_K": 223, "ωB97M-V_Gibbs_energy_at_1_bar_kJ_per_mol": {"298 K": 201, "500 K": 156, "700 K": 112}, "D3(BJ)_dispersion's_part_of_PBE0's_value_kJ_per_mol": 27.3}, "the_broken_bond_in_PBE0-D3(BJ)": {"ligand": "MeCp", "binds": "by 5 of its 5 possible donor atoms", "distances_Å": {"Co–C": [2.052, 2.083, 2.085, 2.087, 2.089]}, "sum_of_those_bonds'_orders": 1.15, "ligand's_intrinsic_charge_e": -0.37, "ligand's_Bader_charge_e": -0.26, "electronic_energy_to_part_the_unrelaxed_fragments_kJ_per_mol": 404, "their_relaxation_afterwards_kJ_per_mol": {"the rest": -111, "the ligand": -13}}, "ceilings_on_the_rate": {"method": "A rough ceiling, as no path was searched: the equilibrium constant, times the rate at which the two products would rejoin if every collision of hard spheres 5 Å across did so, and at most kT/h. A barrier to rejoining, a change of spin or the need to line up makes the real rate lower, perhaps by powers of ten. It's the forward rate alone, in the high-pressure limit, so a small molecule at a reactor's pressure can be far slower, and a surface far faster. The rates aren't checked against measurements, and an error of 10 kJ/mol changes one 8-fold at 300 °C. The methods share their entropies, whose error can be tenfold too, and isn't in the spread.", "200 °C": {"log10_of_the_rate_per_s": {"ωB97M-V": -8.2, "PBE0-D3(BJ)": -7.1, "r²SCAN-D4": -10.4, "ωB97M(2)": -23.9, "CCSD(T)": -16.7}, "spread_across_methods_in_powers_of_ten": 16.7, "in_ωB97M-V": {"set_by": "the products' parting", "ΔH_kJ_per_mol": 268, "log10_of_the_prefactor_of_exp(−ΔH/RT)_per_s": 21.4}}, "300 °C": {"log10_of_the_rate_per_s": {"ωB97M-V": -3.1, "PBE0-D3(BJ)": -2.2, "r²SCAN-D4": -4.9, "ωB97M(2)": -16.0, "CCSD(T)": -10.1}, "spread_across_methods_in_powers_of_ten": 13.8, "in_ωB97M-V": {"set_by": "the products' parting", "ΔH_kJ_per_mol": 268, "log10_of_the_prefactor_of_exp(−ΔH/RT)_per_s": 21.3}}, "400 °C": {"log10_of_the_rate_per_s": {"ωB97M-V": 0.5, "PBE0-D3(BJ)": 1.2, "r²SCAN-D4": -1.0, "ωB97M(2)": -10.5, "CCSD(T)": -5.5}, "spread_across_methods_in_powers_of_ten": 11.8, "in_ωB97M-V": {"set_by": "the products' parting", "ΔH_kJ_per_mol": 267, "log10_of_the_prefactor_of_exp(−ΔH/RT)_per_s": 21.3}}}, "species": [{"species": "Co(MeCp)(C2H4)2", "name": "bis(ethylene)(methylcyclopentadienyl)cobalt", "formula": "C10H15Co", "spin": "singlet", "spins_tried": ["singlet", "triplet"], "starts_relaxed": {"by the learned potential": 74, "by DFT, until clearly higher": 7}, "in_PBE0-D3(BJ)": {"bonds_to_the_centre": [{"ligand": "MeCp", "count": 1, "binds": "by 5 of its 5 possible donor atoms", "distances_Å": {"Co–C": [2.052, 2.083, 2.085, 2.087, 2.089]}, "sum_of_those_bonds'_orders": 1.15, "ligand's_intrinsic_charge_e": -0.37}, {"ligand": "C2H4", "count": 2, "binds": "by 2 of its 2 possible donor atoms", "distances_Å": {"Co–C": [2.0, 2.004]}, "sum_of_those_bonds'_orders": 1.0, "ligand's_intrinsic_charge_e": -0.25}], "angles_degrees": {"C2H4–Co–C2H4": [98], "C2H4–Co–MeCp": [131]}, "centre's_charge_e": {"intrinsic": 0.87, "Bader": 0.66}, "dipole_moment_D": 1.04, "highest_filled_level_eV": -5.72, "orbital_gap_eV": 5.27, "zero_point_energy_kJ_per_mol": 583.9, "entropy_at_298_K_J_per_mol_K": 434, "strongest_harmonic_infrared_bands_[cm⁻¹,km/mol]": [[436, 42], [840, 46], [1237, 40], [1256, 35], [3141, 53]], "atoms_Å": "Co 0.000 0.000 0.000; C -1.057 -1.777 0.295; C -0.002 -1.985 -0.645; C -0.166 -2.500 -2.032; C 1.219 -1.689 0.008; C 0.913 -1.273 1.326; C -0.495 -1.349 1.510; H -2.108 -1.909 0.092; H 0.726 -2.316 -2.631; H -0.341 -3.579 -2.018; H -1.018 -2.038 -2.536; H 2.202 -1.748 -0.434; H 1.624 -0.944 2.067; H -1.035 -1.089 2.406; C -0.078 0.755 -1.851; C -1.351 0.756 -1.272; H 0.468 1.683 -1.962; H 0.194 -0.003 -2.575; H -2.069 -0.011 -1.542; H -1.803 1.678 -0.931; C 1.144 1.549 0.557; C -0.122 1.635 1.148; H 1.991 1.195 1.133; H 1.414 2.207 -0.257; H -0.260 1.349 2.184; H -0.843 2.360 0.791"}}, {"species": "Co(C2H4)2", "name": "bis(ethylene)cobalt", "formula": "C4H8Co", "spin": "doublet", "⟨S²⟩_in_ωB97M-V": 0.913, "starts_relaxed": {"by the learned potential": 32, "by DFT, until clearly higher": 2}, "in_PBE0-D3(BJ)": {"bonds_to_the_centre": [{"ligand": "C2H4", "count": 2, "binds": "by 2 of its 2 possible donor atoms", "distances_Å": {"Co–C": [1.981, 1.981]}, "sum_of_those_bonds'_orders": 1.05, "ligand's_intrinsic_charge_e": -0.31}], "angles_degrees": {"C2H4–Co–C2H4": [180]}, "centre's_charge_e": {"intrinsic": 0.62, "Bader": 0.54}, "centre's_intrinsic_spin_population": 1.5, "dipole_moment_D": 0.0, "highest_filled_level_eV": -5.22, "orbital_gap_eV": 4.4, "zero_point_energy_kJ_per_mol": 275.8, "entropy_at_298_K_J_per_mol_K": 336, "strongest_harmonic_infrared_bands_[cm⁻¹,km/mol]": [[487, 45], [868, 24], [909, 24], [1246, 146], [1533, 46]], "atoms_Å": "Co 0.000 0.000 0.000; C -0.834 -0.948 -1.527; C 0.505 -0.667 -1.796; H -1.628 -0.334 -1.941; H -1.144 -1.939 -1.208; H 1.269 -1.433 -1.693; H 0.785 0.172 -2.426; C 0.350 0.195 1.941; C -0.019 1.419 1.383; H -0.366 -0.404 2.497; H 1.392 -0.036 2.143; H 0.728 2.169 1.138; H -1.030 1.801 1.493"}}, {"species": "MeCp", "name": "methylcyclopentadienyl radical", "formula": "C6H7", "smiles": "CC1=CC=C[CH]1", "spin": "doublet", "⟨S²⟩_in_ωB97M-V": 0.765}], "notes_on_the_results": {"doubts": ["ωB97M-V's reaction energy is 77 kJ/mol below CCSD(T)'s 366 (both electronic), so the main value is unsure.", "The reaction energy by ωB97M(2) lies 123 kJ/mol outside the range of ωB97M-V, PBE0-D3(BJ) and r²SCAN-D4. Either side may be wrong, as where one determinant describes a species badly.", "In ωB97M-V, Co(C2H4)2 is a mixture of spins (⟨S²⟩ is 0.91, against 0.75 for a pure doublet), and its energy isn't corrected for that.", "CCSD(T) is unsure for Co(MeCp)(C2H4)2, whose T1 diagnostic is 0.041.", "The DFT code warned of Co(C2H4)2 in CCSD(T) (failed full ci check), so that method's value is less sure."]}, "run_times": ["search over shapes, conformers and spins, with the learned potential OrbMol-v2, 3 runs (13 to 26 atoms): 31 to 319 s each on 4 vCPUs (AMD EPYC).", "PBE0-D3(BJ) relaxations and vibrations, in the DFT code (26 atoms): 721 s on 16 vCPUs (AMD EPYC).", "single points in four functionals, with PBE0's charges and bond orders, in the DFT code (26 atoms): 563 s on 16 vCPUs (AMD EPYC).", "PBE0-D3(BJ) relaxations and vibrations, in the DFT code, 2 runs (13 atoms): 57 to 439 s each on 4 vCPUs (AMD EPYC).", "single points in four functionals, with PBE0's charges and bond orders, in the DFT code, 2 runs (13 atoms): 67 to 281 s each on 4 vCPUs (AMD EPYC).", "CCSD(T) in a triple-zeta basis, and MP2 in a quadruple-zeta one, in the DFT code (26 atoms): 46 s on one H200.", "CCSD(T) in a triple-zeta basis, and MP2 in a quadruple-zeta one, in the DFT code, 2 runs (13 atoms): 118 to 1,329 s each on 16 vCPUs (AMD EPYC).", "PBE0-D3(BJ) single points of the two unrelaxed fragments, in the DFT code (13 atoms): 10 s on 8 vCPUs (AMD EPYC)."]}